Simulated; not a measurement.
{"formula": "C6H6N4O2", "space_group": "P-1", "property": "relaxed structure and formation energy", "method": {"name": "r²SCAN+rVV10", "program": "dft", "known_error": "On molecular and organic crystals with hydrogen in our tests, none with a Hubbard U, it put 14 formation energies 0.1 eV per atom below their measured enthalpies, and made volumes 5% too small, on average. Its competing phases and elements may have used any of our builds. Put on one zero, their energies agreed within 0.13 meV per atom in nine of ten, but about one magnetic run in fifty ended in another state."}, "notes": ["The hull is built from a list of measured and predicted phases of these elements, in the same method. Most of those were relaxed by a learned potential and then loosely by DFT, which in a few left the potential's cell as it was.", "The formation energy leaves out zero-point energy, which matters with so much hydrogen, and in our tests those of compounds rich in N–H bonds lay 0.06 to 0.19 eV per atom below their measured enthalpies.", "The cohesive energy is relative to free atoms, and not to free molecules.", "An organic compound can lie far above the hull and still keep, since its bonds change only over high barriers.", "The groups are judged by their atoms' distances, and leave out bonds to metals.", "A label such as C1 counts that element's sites, in the structure's order.", "The formation energy is relative to graphite, H₂ molecules, O₂ molecules and N₂ molecules.", "Our list of phases has no other structure of this formula, so none was compared.", "In a crystal of molecules, the gap in r²SCAN+rVV10 was typically 35 to 45% narrower than by G₀W₀ in our tests."], "values": {"formation_energy_eV_per_atom": -0.276, "energy_above_hull_meV_per_atom": 176, "cohesive_energy_eV_per_atom": 5.01, "band_gap_eV": 2.66, "gap_is_direct": false, "least_direct_gap_eV": 2.76, "density_g_per_cm3": 1.73, "volume_Å3_per_atom": 8.88, "magnetic_order": "none", "covalent_groups_of_non_metals_per_formula_unit": {"C6H6N4O2": 1}, "dimensions_of_bonding": 0, "is_polar": false, "nearest_neighbours_Å": {"H–N": 1.01, "C–H": 1.09, "C–O": 1.23, "C–N": 1.32}, "neighbours": {"C1 and C5": "1 O at 1.23 to 1.25 Å, 1 N at 1.32 to 1.33 Å (O–C–N 123 to 125°) and 1 C at 1.50 to 1.51 Å", "C2 and C3": "1 N at 1.34 Å and 2 C at 1.40 to 1.51 Å", "C4 and C6": "1 H at 1.09 Å, 1 N at 1.32 to 1.33 Å and 1 C at 1.39 Å (N–C–C 121°)", "H1 and H4": "1 N at 1.01 Å, facing 1 O at 2.09 to 2.19 Å (N–H···O 146 to 155°)", "H2 and H5": "1 C at 1.09 Å", "H3 and H6": "1 N at 1.02 Å, facing 1 O at 1.85 to 1.90 Å (N–H···O 149 to 173°)", "O1 and O2": "1 C at 1.23 to 1.25 Å", "N1 and N3": "2 C at 1.32 to 1.34 Å (118° apart)", "N2 and N4": "2 H at 1.01 to 1.02 Å (117 to 118° apart) and 1 C at 1.32 to 1.33 Å"}, "lowest_mixture_of_other_formulas": [{"formula": "NH4CH2O2N", "space_group": "Ibam", "share_of_atoms": 0.611, "formation_energy_eV_per_atom": -0.731, "structure_is_from": "the Materials Project"}, {"formula": "C", "share_of_atoms": 0.278}, {"formula": "N2", "space_group": "P4_2/mnm", "share_of_atoms": 0.111, "formation_energy_eV_per_atom": -0.047, "structure_is_from": "the Materials Project"}], "energy_above_that_mixture_meV_per_atom": 176}, "measured": ["Measured at 153 K: a = 5.025 Å, b = 7.098 Å, c = 10.120 Å, α = 70.83°, β = 81.87° and γ = 81.16° (Vishweshwar et al., Acta Crystallographica C, 2000; COD 2011617). The relaxed volume is 4.7% smaller. In the measured cell, the relaxed fractional coordinates put every atom but H within 0.06 Å of its measured place, and every H within 0.18 Å. A measured place of H is often rough, above all where it was found with X-rays, which hardly see H and put it too near the atom that it is bonded to.", "Measured: volume 9.31 Å³/atom (153 K, diffraction)."], "structure": {"cell": {"a": 4.983, "b": 7.008, "c": 9.858, "alpha": 71.62, "beta": 80.42, "gamma": 80.26}, "sites": [["C", "2i", 0.0041, 0.3152, 0.2079], ["C", "2i", 0.0366, 0.062, 0.7492], ["C", "2i", 0.0824, 0.0907, 0.2738], ["C", "2i", 0.1913, 0.7014, 0.4253], ["C", "2i", 0.2245, 0.0226, 0.8618], ["C", "2i", 0.3216, 0.8516, 0.4426], ["H", "2i", 0.1755, 0.5698, 0.0892], ["H", "2i", 0.2279, 0.5451, 0.4912], ["H", "2i", 0.2809, 0.3236, 0.7986], ["H", "2i", 0.4069, 0.3505, 0.1353], ["H", "2i", 0.4683, 0.8163, 0.5198], ["H", "2i", 0.4671, 0.1651, 0.9359], ["O", "2i", 0.2345, 0.6087, 0.7684], ["O", "2i", 0.2684, 0.8504, 0.9483], ["N", "2i", 0.0174, 0.7446, 0.3287], ["N", "2i", 0.2098, 0.4174, 0.1329], ["N", "2i", 0.2658, 0.045, 0.3678], ["N", "2i", 0.3373, 0.1806, 0.8618]], "relaxed_in": "r²SCAN+rVV10", "before_relaxation": {"source": "a measured one from the Crystallography Open Database", "space_group": "P-1", "cell": {"a": 5.025, "b": 7.098, "c": 10.12, "alpha": 70.83, "beta": 81.87, "gamma": 81.16}, "sites": [["C", "2i", 0.0066, 0.3133, 0.2078], ["C", "2i", 0.0357, 0.0614, 0.7489], ["C", "2i", 0.0817, 0.0901, 0.2748], ["C", "2i", 0.1917, 0.703, 0.4242], ["C", "2i", 0.2249, 0.0218, 0.8608], ["C", "2i", 0.3183, 0.852, 0.4433], ["H", "2i", 0.181, 0.544, 0.0973], ["H", "2i", 0.224, 0.564, 0.4801], ["H", "2i", 0.284, 0.299, 0.8034], ["H", "2i", 0.377, 0.357, 0.1358], ["H", "2i", 0.451, 0.816, 0.5142], ["H", "2i", 0.453, 0.168, 0.9202], ["O", "2i", 0.226, 0.6107, 0.7714], ["O", "2i", 0.2688, 0.8516, 0.9464], ["N", "2i", 0.0181, 0.7453, 0.3278], ["N", "2i", 0.2104, 0.4137, 0.1337], ["N", "2i", 0.2629, 0.045, 0.3696], ["N", "2i", 0.3366, 0.1801, 0.8595]]}}, "notes_on_the_results": {"notes": ["DFT reaches this structure both by itself and after a learned potential has taken the relaxation's first steps. No distortion of lower symmetry was looked for, except any that an order of spins or orbitals brings, so the crystal may be unstable against one.", "The strongest bonds, judged by their lengths, form separate C₆H₆O₂N₄ groups, and the shortest contact between those is H–O at 1.85 Å. Between atoms other than H it is O–N at 2.83 Å.", "The relaxed crystal is itself among the listed phases, and the Materials Project or the COD lists a sample in its space group.", "No moments survive from a start with parallel spins.", "The band gap is indirect, from the zone-boundary point k = (0.5, 0.5, 0.5) to the zone-boundary point k = (0, 0.5, 0). The least direct gap lies at Γ. Here k is in the reciprocal axes of the conventional cell."]}, "run_times": {"relaxation_and_ground_state": ["The learned potential PET-MAD, first guess at the structure, which DFT may not use (36 atoms): 3.5 min on 4 vCPUs (AMD EPYC).", "r²SCAN+rVV10 single point, 2 runs (36 atoms, 32 k-points, spin-polarised): 7 to 9 s each on 16 vCPUs (AMD EPYC).", "r²SCAN+rVV10 relaxation, 5 runs (36 atoms): from 9 s (24 k-points, 11 steps) to 15 s (32 k-points, 14 steps) on 16 vCPUs (AMD EPYC), summing to 63 s.", "r²SCAN+rVV10 single point with band energies, 2 runs (36 atoms, 32 k-points): 9 s (bands at 37 k-points) and 16 s (bands at 142 k-points) on 16 vCPUs (AMD EPYC).", "Together these used 42 vCPU-minutes."]}}